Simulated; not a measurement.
{"formula": "C12H13N5O5", "space_group": "P2_1", "property": "Bader charges", "method": {"name": "r²SCAN+rVV10, with Bader's analysis of the density", "program": "our DFT code", "known_error": "In our tests on over 100 crystals, our DFT code's and VASP's mean charges of an element differed by 0.01 e in the median, and by about 0.3 e at most, in perchlorates, where our DFT code's match a calculation with all the electrons."}, "notes": ["Sites are numbered by element in the order of the structure's list, and are given only where an element's atoms differ by 0.05 e or more.", "A Bader charge is not an oxidation state: in a salt it's usually smaller, and in an alloy it also counts how the atoms share the space.", "Our own script averages the atoms' charges, and gives any maximum of the density on a bond between two like atoms of a non-metal or metalloid to those atoms.", "The remaining notes are on the crystal's structure and ground state.", "In a crystal of molecules, the gap in r²SCAN+rVV10 was typically 35 to 45% narrower than by G₀W₀ in our tests."], "structure": {"cell": {"a": 6.862, "b": 14.864, "c": 6.926, "beta": 118.55}, "sites": [["C", "2a", 0.0128, 0, 0.3262], ["C", "2a", 0.008, 0.716, 0.5919], ["C", "2a", 0.0287, 0.7676, 0.3076], ["C", "2a", 0.044, 0.5254, 0.8909], ["C", "2a", 0.1101, 0.067, 0.0618], ["C", "2a", 0.1477, 0.8358, 0.1004], ["C", "2a", 0.1489, 0.4533, 0.6258], ["C", "2a", 0.2306, 0.0182, 0.4954], ["C", "2a", 0.2315, 0.7764, 0.4991], ["C", "2a", 0.3232, 0.0825, 0.2314], ["C", "2a", 0.3858, 0.0588, 0.4471], ["C", "2a", 0.4057, 0.8194, 0.4833], ["H", "2a", 0.0648, 0.1876, 0.3139], ["H", "2a", 0.0615, 0.0852, 0.8934], ["H", "2a", 0.1291, 0.8617, 0.9462], ["H", "2a", 0.1536, 0.9686, 0.6975], ["H", "2a", 0.2769, 0.2102, 0.7317], ["H", "2a", 0.2819, 0.3729, 0.3818], ["H", "2a", 0.3304, 0.4762, -0.0072], ["H", "2a", 0.3441, 0.3127, 0.201], ["H", "2a", 0.3836, 0.7066, 0.9555], ["H", "2a", 0.4441, 0.1134, 0.1936], ["H", "2a", 0.4182, 0.6212, 0.1019], ["H", "2a", 0.4713, 0.883, 0.2534], ["H", "2a", 0.4468, 0.5692, 0.4222], ["O", "2a", 0.0928, 0.4338, 0.4273], ["O", "2a", 0.2493, 0.5107, 0.0571], ["O", "2a", 0.2905, 0.996, 0.7041], ["O", "2a", 0.3376, 0.433, 0.7854], ["O", "2a", 0.4618, 0.6837, 0.1075], ["N", "2a", 0.0197, 0.2951, 0.896], ["N", "2a", 0.1108, 0.2282, 0.6292], ["N", "2a", 0.2156, 0.7435, 0.6763], ["N", "2a", 0.349, 0.8492, 0.2766], ["N", "2a", 0.392, 0.3336, 0.3565]], "relaxed_in": "r²SCAN+rVV10", "starting_structure": "a measured one from the Crystallography Open Database"}, "values": {"mean_charges_e": {"C": 0.64, "H": 0.4, "O": -1.24, "N": -1.33}, "charges_of_unlike_sites_e": {"C1": -0.04, "C2": 1.09, "C3": 1.03, "C4": 0.55, "C5": -0.02, "C6": 1.2, "C7": 1.66, "C8": 0.57, "C9": 0.51, "C10": -0.04, "C11": -0.02, "C12": 1.17, "H1": 0.15, "H2": 0.06, "H3": 0.13, "H4": 0.64, "H5": 0.57, "H6": 0.54, "H7": 0.65, "H8": 0.49, "H9": 0.62, "H10": 0.06, "H11": 0.62, "H12": 0.56, "H13": 0.09, "O1": -1.26, "O2": -1.22, "O3": -1.21, "O4": -1.26, "O5": -1.25, "N1": -1.3, "N2": -1.37, "N3": -1.27, "N4": -1.36, "N5": -1.33}, "mean_basin_volumes_Å3": {"C": 8.3, "H": 3.6, "O": 16.7, "N": 15.1}}, "ground_state": {"method": "r²SCAN+rVV10", "program": "our DFT code", "energy_above_hull_meV_per_atom": 157, "magnetic_order": "none"}, "run_times": {"this_property": ["Our DFT code, r²SCAN+rVV10 single point with Bader charges (70 atoms, 64 k-points): 36 s on 16 vCPUs (AMD EPYC)."]}}